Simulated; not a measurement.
{"formula": "MnIn3Br5", "space_group": "I4/mcm", "property": "magnetic ground state among collinear orders", "method": {"name": "r²SCAN+U+rVV10 (U = 1.7 eV on Mn)", "program": "dft", "known_error": "On oxides and halides with a U in our tests, it told rightly whether a magnet has a net moment or is an antiferromagnet in 158 of 184, missed measured ordered moments by 0.3 μB on average, and gave an order to 10 of 11 that really have none. Its competing phases and elements may have used any of our builds. Put on one zero, their energies agreed within 0.13 meV per atom in nine of ten, but about one magnetic run in fifty ended in another state."}, "notes": ["The moments are spins alone, and a site's is that within a sphere whose radius is about 0.4 of its atom's shortest bond.", "In our tests on five chlorides and bromides, the gap in r²SCAN with a U was up to 1.5 eV too narrow."], "caution": "Some of these results are doubtful; see the notes after them.", "values": {"magnetic_order": "antiferromagnetic", "kind_of_order_is_decided_in_this_method": true, "net_moment_μB_per_formula_unit": 0.0, "site_moments_μB": {"Mn": [4.41, -4.41]}, "list_of_orders": [{"order": "the ground state's order (spins opposed in all of the Mn–Mn pairs at 5.84 Å and all at 8.05 Å)", "energy_meV_per_magnetic_atom": -2.7}, {"order": "spins opposed in all of the Mn–Mn pairs at 5.84 Å and none at 8.05 Å", "energy_meV_per_magnetic_atom": -2.4}, {"order": "spins opposed in half of the Mn–Mn pairs at 5.84 Å and all at 8.05 Å", "energy_meV_per_magnetic_atom": -1.5}, {"order": "spins opposed in half of the Mn–Mn pairs at 5.84 Å and half at 8.05 Å", "energy_meV_per_magnetic_atom": -1.5}, {"order": "parallel spins", "energy_meV_per_magnetic_atom": 0}]}, "structure": {"cell": {"a": 8.257, "c": 16.106}, "sites": [["Mn", "4b", 0, 0.5, 0.25], ["In", "4a", 0, 0, 0.25], ["In", "8h", 0.1458, 0.6458, 0], ["Br", "4c", 0, 0, 0], ["Br", "16l", 0.1672, 0.6672, 0.3483]], "relaxed_in": "r²SCAN+U+rVV10 (U = 1.7 eV on Mn)", "starting_structure": "a calculated one from the Alexandria database"}, "ground_state": {"method": "r²SCAN+U+rVV10", "program": "dft", "energy_above_hull_meV_per_atom": 41}, "notes_on_the_results": {"notes": ["By their coarse meshes of k-points, the list's energies can be several meV off.", "Spins are opposed in all of the Mn–Mn pairs at 5.84 Å and in all at 8.05 Å. The spins form alternating (101) layers, 3.7 Å apart.", "This is the lowest state found from seven collinear starts. The list's distances and energies, per Mn, are from rougher runs with fewer k-points, on the structure relaxed from parallel spins. With the full k-points, and relaxed only where that promised a gain, this state lies 2.4 meV per Mn below parallel spins. Relaxing this order promised next to no gain, so its structure is the one to which the parallel start relaxed. The list leaves out further states, from −1.3 up."]}}